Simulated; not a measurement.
{"material": "amorphous SiO₂/largely crystalline HfO₂ with an oxide layer of 75% Dy and 25% Sm", "family": "dipole layers between amorphous silica and largely crystalline hafnia", "design": {"dopant": "Dy", "codopant": "Sm", "share": 25}, "added_cations_1e14_per_cm2": {"Dy": 5.44, "Sm": 1.81}, "method": "Learned potentials made this structure. NEP89 quenched the two films, and PET-MAD relaxed them, and then, with every mass set to 25 u, melted the middle of the stack at 5000 K, held it at 3200 K for 4.5 ps, cooled it to 1400 K in 9 ps and then to 100 K, and relaxed it. r²SCAN in our DFT code at 500 eV (PAW, Γ point, dipole correction) then relaxed it for up to 12 steps, towards 0.12 eV/Å. Atoms tagged 0 stayed where the potentials put them, and those tagged 2 moved as one body. The undoped stacks' and crystalline oxides' values were calculated beforehand in our DFT code, with the same PAW files. A threshold shift is the vacuum step of a blank, which is the same stack with a layer of HfO₂, less this stack's. The learned potential is poor for open 4f shells, so it melted Y in place of Dy, and only the DFT relaxation tells the two apart. There Dy is trivalent, with its 4f electrons held in the core, so their levels are left out of the gap. The learned potential is poor for open 4f shells, so it melted Y in place of Sm, and only the DFT relaxation tells the two apart. There Sm is trivalent, with its 4f electrons held in the core, so their levels are left out of the gap.", "check_against_measurements": "This method missed its check: for six elements, differences between mean shifts were 0.32 V off, where 0.25 was allowed and predicting no change gives 0.44. That supports a large change's direction, and not its size. The other quantities are unchecked. Measured with Dy alone, in other stacks: about −0.25 V from a 1 nm cap, of which an unknown share reached the interface (Van Elshocht et al., Journal of Vacuum Science and Technology B 27, 209, 2009). No measured shift was compared for Sm.", "limits": "There is no silicon channel, gate metal or fixed charge, and the layer was put at the interface by hand. The potentials have no explicit long-range electrostatics. PET-MAD's energies favour large dipoles more than r²SCAN's do, so it probably exaggerates differences between layers. The slab's free faces can set its gap. The melt's height is fixed by an assumed volume for each oxide, which the added thickness mostly repeats.", "note": "This is one small glass. Its step scatters from glass to glass by 0.6 to 1.2 V, depending on the layer, so only the mean of many is a prediction. A state's shares are as our DFT code divides it among the atoms, and another division would give other shares.", "caution": "Some of these results are doubtful; see the notes after them.", "zero_of_the_shifts": "The blank only adds HfO₂ to HfO₂, which should shift nothing, yet its vacuum step lies 0.26 ± 0.05 V from that of the stack with no layer, for an unknown cause. So the zero of these shifts is unsure by about that much, and those from the blank were mostly more negative than the measured ones.", "threshold_shift_of_all_cells_V": {"mean": -0.396, "standard_error": 0.062, "cells": 128, "mean_from_the_stack_with_no_layer": -0.131}, "r2SCAN": {"vacuum_step_hafnia_less_silica_eV": -1.636, "slab_gap_eV": 4.182, "highest_filled_state_shares": {"Si": 0.04, "O": 0.95, "Hf": 0.0, "Dy": 0.01, "Sm": 0.0}, "lowest_empty_state_shares": {"Si": 0.0, "O": 0.39, "Hf": 0.61, "Dy": 0.0, "Sm": 0.0}, "threshold_shift_V": -0.668, "largest_force_left_eV_per_angstrom": 0.113, "dopants": {"Dy": {"effective_coordination_number": 5.7, "oxygen_bond_angstrom": 2.293, "share_of_its_oxygens_on_Si": 0.6, "share_of_its_oxygens_on_Hf": 0.4}, "Sm": {"effective_coordination_number": 5.38, "oxygen_bond_angstrom": 2.359, "share_of_its_oxygens_on_Si": 0.42, "share_of_its_oxygens_on_Hf": 0.5}}, "Si_O_Si_bridges": 41, "oxygens_on_one_Si": 14, "O_O_bonds": 0}, "structure_from_the_learned_potentials": {"cell_angstrom": [10.5, 10.5, 29.0], "elements": "Si O Si Si Si O O Si O O Si O O O O O Si O Si O O O O Si O Si Si O O O O Si O O O Si Si Si O O O Si Si Si Si O Si O O O O O O Si O O Si O O O O O O O O O Si O O Si O O Hf Hf O O O O Hf O Hf O O O O O O O Hf O O O O Hf Hf O O O Hf Hf O O Hf Hf O O O Hf O O O O O O O Hf Hf O Hf O O O O O O O O Hf O Hf O Hf Hf O O Hf O Hf O Hf O Hf Hf O O Dy Dy O O O Dy O Dy Sm O Dy O Dy O O Sm O O O", "tags": "00010100000110000111010101100011010000111011011010101100001101001110101121222121112211121121222212212221221122112221221111221112121121122122111111111111111111111111", "positions_angstrom": [[4.517, 4.554, 6.057], [3.075, 4.313, 6.75], [4.161, 9.939, 6.074], [6.892, 8.297, 11.762], [8.043, 7.101, 6.14], [6.224, 1.736, 12.207], [4.951, 3.144, 5.4], [3.866, 0.668, 8.555], [1.1, 3.578, 8.417], [8.564, 9.489, 8.505], [5.426, 1.963, 6.417], [0.266, 10.4, 13.293], [7.382, 3.922, 10.927], [9.339, 2.092, 8.145], [1.422, 2.11, 6.31], [8.844, 5.83, 5.543], [1.598, 0.598, 6.89], [6.793, 9.756, 12.474], [3.452, 1.217, 11.603], [8.121, 8.328, 10.693], [9.036, 8.365, 6.201], [3.558, 2.732, 12.157], [6.899, 2.22, 6.983], [8.498, 7.307, 14.083], [2.257, 0.732, 8.368], [4.47, 6.703, 10.662], [9.352, 8.98, 9.877], [7.51, 6.721, 7.637], [4.508, 1.939, 7.771], [8.569, 0.456, 6.248], [1.045, 6.158, 11.518], [1.452, 7.52, 10.734], [5.689, 4.797, 7.164], [0.869, 4.558, 13.734], [2.621, 10.382, 5.854], [6.006, 6.187, 7.936], [9.541, 4.578, 6.258], [8.461, 1.982, 6.764], [2.977, 7.323, 10.176], [5.424, 6.098, 9.446], [0.179, 7.959, 9.738], [9.264, 9.726, 7.038], [0.164, 5.608, 12.75], [3.712, 7.051, 15.401], [1.624, 3.633, 6.864], [8.889, 2.552, 12.843], [0.773, 10.25, 11.769], [5.227, 0.574, 5.602], [5.43, 7.935, 11.195], [0.638, 4.596, 5.999], [9.246, 4.99, 12.335], [5.017, 7.252, 7.215], [9.999, 10.225, 10.744], [5.758, 0.454, 12.99], [9.304, 4.631, 7.892], [4.519, 5.859, 5.066], [5.155, 7.275, 5.589], [0.322, 10.137, 7.083], [8.862, 8.782, 14.618], [4.161, 0.189, 12.702], [6.736, 7.377, 5.205], [7.425, 7.254, 12.875], [4.384, 8.617, 5.167], [4.37, 9.854, 7.713], [8.06, 6.086, 15.052], [9.879, 3.383, 10.373], [8.782, 3.594, 11.58], [8.979, 3.137, 5.742], [4.258, 5.556, 11.75], [10.008, 3.449, 8.777], [4.142, 0.853, 10.14], [10.095, 6.921, 13.606], [3.65, 2.946, 22.414], [8.727, 6.708, 19.758], [8.894, 1.535, 21.929], [3.653, 1.573, 23.888], [1.903, 4.063, 22.112], [3.29, 0.346, 16.913], [0.152, 2.949, 22.409], [5.314, 2.911, 18.09], [5.416, 1.5, 19.684], [1.852, 2.487, 18.201], [5.399, 1.535, 21.928], [3.648, 6.833, 23.859], [0.598, 9.614, 16.356], [3.805, 5.59, 19.502], [5.409, 8.359, 18.375], [1.906, 9.32, 22.1], [5.409, 6.746, 19.629], [1.846, 7.879, 18.218], [7.151, 4.394, 23.933], [0.385, 3.675, 16.46], [3.648, 4.391, 23.934], [0.154, 8.203, 22.38], [5.399, 5.541, 23.498], [8.899, 4.06, 22.117], [8.712, 7.967, 18.155], [3.657, 9.629, 23.918], [8.904, 0.279, 23.506], [6.169, 5.414, 15.581], [5.399, 4.061, 22.122], [0.153, 4.394, 23.927], [7.154, 8.2, 22.384], [2.154, 1.398, 19.861], [0.15, 6.833, 23.852], [5.396, 6.788, 21.906], [3.854, 0.224, 19.641], [0.058, 3.724, 18.373], [5.408, 9.318, 22.103], [1.903, 6.793, 21.902], [3.638, 8.009, 20.242], [3.128, 2.687, 15.559], [7.148, 1.575, 23.89], [0.155, 9.631, 23.918], [0.153, 1.574, 23.879], [8.734, 1.451, 19.854], [3.655, 8.201, 22.382], [7.148, 6.834, 23.861], [7.181, 4.061, 18.346], [1.411, 5.073, 18.918], [0.133, 2.447, 20.216], [8.783, 2.632, 18.269], [8.895, 6.79, 21.903], [7.158, 9.63, 23.924], [7.109, 2.79, 20.192], [5.879, 5.57, 17.635], [0.09, 7.678, 20.156], [1.902, 5.541, 23.491], [3.709, 2.707, 20.286], [7.148, 2.947, 22.415], [9.12, 10.396, 18.665], [7.178, 9.423, 18.656], [8.901, 5.541, 23.493], [7.017, 5.507, 19.901], [7.051, 0.226, 20.183], [5.406, 0.279, 23.507], [1.907, 1.537, 21.927], [2.056, 6.719, 19.815], [8.903, 9.318, 22.101], [1.906, 0.279, 23.504], [5.391, 4.164, 14.219], [0.082, 9.014, 18.162], [3.462, 9.243, 18.127], [3.565, 8.29, 16.383], [7.17, 8.036, 20.255], [8.65, 0.501, 13.894], [5.592, 3.774, 12.005], [6.063, 0.427, 17.872], [1.457, 8.742, 11.842], [3.598, 5.477, 16.035], [0.87, 8.572, 14.461], [7.434, 3.861, 16.296], [3.421, 4.203, 17.884], [9.321, 3.68, 14.95], [2.49, 7.085, 14.33], [3.083, 4.275, 14.064], [6.199, 0.591, 14.562], [1.369, 1.47, 16.246], [1.359, 10.282, 19.03], [5.236, 7.029, 14.845], [5.001, 1.472, 16.193], [1.877, 0.842, 11.422], [9.112, 5.15, 18.568], [9.732, 1.597, 15.306]]}, "structure_after_r2SCAN": {"cell_angstrom": [10.5, 10.5, 29.0], "elements": "Si O Si Si Si O O Si O O Si O O O O O Si O Si O O O O Si O Si Si O O O O Si O O O Si Si Si O O O Si Si Si Si O Si O O O O O O Si O O Si O O O O O O O O O Si O O Si O O Hf Hf O O O O Hf O Hf O O O O O O O Hf O O O O Hf Hf O O O Hf Hf O O Hf Hf O O O Hf O O O O O O O Hf Hf O Hf O O O O O O O O Hf O Hf O Hf Hf O O Hf O Hf O Hf O Hf Hf O O Dy Dy O O O Dy O Dy Sm O Dy O Dy O O Sm O O O", "tags": "00010100000110000111010101100011010000111011011010101100001101001110101121222121112211121121222212212221221122112221221111221112121121122122111111111111111111111111", "positions_angstrom": [[4.517, 4.554, 6.057], [3.075, 4.313, 6.75], [4.161, 9.939, 6.074], [6.806, 8.267, 11.642], [8.043, 7.101, 6.14], [6.033, 1.751, 11.818], [4.951, 3.144, 5.4], [3.866, 0.668, 8.555], [1.1, 3.578, 8.417], [8.564, 9.489, 8.505], [5.426, 1.963, 6.417], [0.422, 10.459, 13.312], [7.354, 3.887, 10.625], [9.339, 2.092, 8.145], [1.422, 2.11, 6.31], [8.844, 5.83, 5.543], [1.598, 0.598, 6.89], [6.738, 9.769, 12.25], [3.416, 1.21, 11.522], [8.039, 8.237, 10.58], [9.036, 8.365, 6.201], [3.437, 2.762, 11.938], [6.899, 2.22, 6.983], [8.464, 7.284, 13.936], [2.257, 0.732, 8.368], [4.344, 6.711, 10.569], [9.288, 8.965, 9.873], [7.51, 6.721, 7.637], [4.508, 1.939, 7.771], [8.569, 0.456, 6.248], [0.833, 6.12, 11.286], [1.354, 7.504, 10.632], [5.689, 4.797, 7.164], [0.773, 4.412, 13.384], [2.621, 10.382, 5.854], [6.006, 6.187, 7.936], [9.541, 4.578, 6.258], [8.461, 1.982, 6.764], [2.876, 7.34, 10.062], [5.368, 6.054, 9.431], [0.136, 8.025, 9.632], [9.264, 9.726, 7.038], [0.021, 5.536, 12.557], [3.561, 7.131, 14.907], [1.624, 3.633, 6.864], [8.704, 2.434, 12.602], [0.764, 10.219, 11.753], [5.227, 0.574, 5.602], [5.321, 7.909, 11.128], [0.638, 4.596, 5.999], [9.043, 4.926, 12.271], [5.017, 7.252, 7.215], [9.876, 10.157, 10.872], [5.764, 0.512, 12.742], [9.304, 4.631, 7.892], [4.519, 5.859, 5.066], [5.155, 7.275, 5.589], [0.322, 10.137, 7.083], [8.849, 8.764, 14.409], [4.126, 0.264, 12.698], [6.736, 7.377, 5.205], [7.354, 7.24, 12.755], [4.384, 8.617, 5.167], [4.37, 9.854, 7.713], [7.936, 6.119, 14.924], [9.919, 3.394, 10.367], [8.673, 3.54, 11.414], [8.979, 3.137, 5.742], [4.037, 5.54, 11.604], [10.008, 3.449, 8.777], [4.159, 0.768, 10.12], [10.044, 6.832, 13.491], [3.273, 3.064, 21.932], [8.349, 6.847, 19.282], [8.516, 1.653, 21.447], [3.275, 1.692, 23.407], [1.526, 4.182, 21.63], [3.109, 0.481, 16.34], [-0.226, 3.067, 21.928], [4.936, 3.156, 17.734], [5.051, 1.642, 19.217], [1.451, 2.48, 17.708], [5.022, 1.653, 21.446], [3.271, 6.951, 23.378], [0.44, 9.778, 16.05], [3.482, 5.755, 18.851], [4.981, 8.578, 17.814], [1.528, 9.438, 21.618], [5.057, 6.91, 19.095], [1.486, 7.897, 17.684], [6.774, 4.512, 23.451], [0.131, 3.901, 16.063], [3.27, 4.509, 23.453], [-0.224, 8.322, 21.899], [5.022, 5.66, 23.016], [8.522, 4.179, 21.636], [8.349, 8.103, 17.682], [3.279, 9.748, 23.437], [8.526, 0.397, 23.024], [5.942, 5.577, 15.231], [5.021, 4.18, 21.641], [-0.224, 4.512, 23.445], [6.776, 8.318, 21.903], [1.788, 1.472, 19.398], [-0.227, 6.952, 23.37], [5.019, 6.907, 21.424], [3.519, 0.355, 19.065], [-0.286, 3.81, 17.944], [5.031, 9.436, 21.621], [1.526, 6.911, 21.42], [3.286, 8.108, 19.768], [2.94, 3.007, 15.262], [6.771, 1.694, 23.408], [-0.222, 9.749, 23.437], [-0.225, 1.693, 23.398], [8.36, 1.568, 19.381], [3.278, 8.319, 21.9], [6.771, 6.952, 23.379], [6.837, 4.216, 18.007], [1.083, 5.088, 18.573], [-0.23, 2.52, 19.747], [8.416, 2.774, 17.816], [8.518, 6.908, 21.421], [6.78, 9.749, 23.442], [6.751, 2.915, 19.748], [5.805, 5.889, 17.258], [-0.269, 7.797, 19.669], [1.525, 5.66, 23.009], [3.304, 2.806, 19.81], [6.771, 3.066, 21.934], [8.793, 10.509, 18.243], [6.82, 9.578, 18.174], [8.523, 5.66, 23.011], [6.655, 5.647, 19.557], [6.68, 0.341, 19.731], [5.028, 0.398, 23.025], [1.529, 1.655, 21.445], [1.733, 6.812, 19.321], [8.526, 9.437, 21.619], [1.529, 0.398, 23.023], [5.314, 4.285, 13.781], [-0.257, 9.116, 17.757], [3.04, 9.418, 17.552], [2.929, 8.405, 15.659], [6.777, 8.187, 19.746], [8.654, 0.42, 13.701], [5.478, 3.795, 11.606], [5.837, 0.693, 17.428], [1.365, 8.676, 11.803], [3.618, 5.631, 15.658], [0.956, 8.504, 14.341], [6.902, 3.835, 15.933], [2.96, 4.224, 17.362], [8.929, 3.726, 14.658], [2.446, 6.829, 13.755], [2.977, 4.501, 13.556], [6.354, 0.754, 14.24], [1.204, 1.592, 15.68], [1.105, 10.268, 18.656], [5.118, 7.3, 14.518], [4.947, 1.862, 15.684], [1.865, 0.754, 11.276], [8.77, 5.261, 18.162], [9.508, 1.639, 15.128]]}, "notes_on_the_results": {"known_limit": "Where our DFT code holds a lanthanide's 4f shell in the core, it uses pslibrary's PAW files with an added f projector. That projector was set by agreement with VASP, so a repeat in VASP isn't wholly independent. "}, "run_times": ["melt and quench of 2 cells with the learned potential PET-MAD, 64 runs (164 atoms): 2,102 to 5,793 s each on 4 vCPUs (AMD EPYC, Intel Xeon).", "r²SCAN relaxation in our DFT code, 128 runs (164 atoms): 162 to 1,256 s each on 16 vCPUs (AMD EPYC, Intel Xeon).", "HSE06 single point in our DFT code, 4 runs (164 atoms): 432 to 1,277 s each on 16 vCPUs (AMD EPYC, Intel Xeon)."]}